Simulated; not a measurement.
{"fragment": "NO", "formula": "NO", "covered_by": "(EtCp)*, 3 in the cell, or 1.9 a nm²", "abbreviations": {"EtCp": "ethylcyclopentadienyl, C7H9"}, "face": "Rh(111)", "about": "Part of a network of reactions for the thermal atomic layer deposition of Rh on itself. The slab was cut from the crystal at rev-vdW-DF2's lattice (a = 3.811 Å), and is 6.6 Å thick, with its lowest 50% of atoms held. In rev-vdW-DF2's tests of this slab with Cl, CO and an adatom, a finer k-mesh than the energies' moved an energy of adsorption by up to 0.01 eV (0.6%), a wider cell (where the site was the same) by 0.04 eV (2.1%), and more held layers by 0.06 eV (3.0%), where the percentages are of those energies' mean size. The clean slab has no moment in rev-vdW-DF2, but r²SCAN+rVV10 has a magnetic state that is 3 meV an atom lower, which isn't used.", "method": "Plane-wave PAW DFT in our DFT code. rev-vdW-DF2 made the structures and vibrations, from starts that learned potentials proposed, and r²SCAN+rVV10, optB88-vdW and RPBE are single points on those structures. optB88-vdW is close kin to rev-vdW-DF2, so their agreement shows little. RPBE has no dispersion, so it binds large fragments too weakly, to the slab and to each other. A star marks what is adsorbed. Energies are electronic, with no zero-point energy unless they say so. PET-MAD ran with D3 dispersion. The slab is Rh100, with its lowest 50 atoms held, in a cell of 1.57 nm² by 25 Å, with a dipole correction. Its k-mesh is 2×2 shifted for structures and 3×3 for energies, which are extrapolated from a Gaussian smearing of 0.2 eV. Each energy had a search for lower electronic states. rev-vdW-DF2's also tested for a magnet, and the other methods have spin only where it found one. In a bond or a structure the slab's atoms are marked (s) and the layer's (l), and z is from the slab's highest atom under the layer alone. Atoms count as bonded within 1.22 times the sum of their covalent radii plus 0.1 Å, and hollows of different stacking aren't told apart. Wavenumbers are with the slab held still, so by the reduced mass the stretch of a bond to one of its atoms is too low, by up to about half where that atom is much the lighter. The layer is held still too, so the stretch of a heavy atom's bond to one of its light atoms can be several times too low. The layer's copies are spectators, and whatever the equation names is added to them. Every structure has that same count, which stay whole on the slab but are arranged anew, and its energy is taken against the layer alone, as its own search arranged it, which needn't be the lowest way. What is added can squeeze the spectators into the rest of a small cell, which can cost more than on a wide face at this coverage. Only a metal atom that is added, bare or in a complex, may bond to spectators, and not if one of its ligands is their like. Any other bond to one counts as another species, and so as another step. Whether such a layer would form, or last at a process's temperature, isn't tested here.", "the_layer_alone_in_rev-vdW-DF2": {"copies_by_their_bonds": {"C to 1 Rh (×5)": 3}}, "known_errors": ["Against 9 binding energies of H, O and small molecules on Ru, Rh and Ir, derived from measurements, the mean absolute error was 0.33 eV (29% of the mean size) in rev-vdW-DF2, 0.49 (43%) in r²SCAN+rVV10, 0.33 (29%) in optB88-vdW and 0.29 (25%) in RPBE. In rev-vdW-DF2, all of them were too strong. RPBE's error is mostly that of NH₃ and two alkanes, which it binds too weakly or not at all. In rev-vdW-DF2, 7 differences between them of over 0.2 eV (0.61 on average) were 25% off, and 100% had the right sign. So rev-vdW-DF2 missed our pass mark (0.2 eV and 25%, with differences under 50% off and 85% right in sign). Trends between faces are barely tested. No measured case had a halogen, a precursor or a large ligand, or was on Mo or a compound.", "That check is of clean faces. Among spectators only two values were checked, water's binding among O on Ru and CO's barrier to burning among O on Rh (with 0.44 of a layer, against the measured 0.5), and the mean absolute error was 0.18 eV (20% of the mean size) in rev-vdW-DF2, 0.33 (37%) in r²SCAN+rVV10, 0.18 (21%) in optB88-vdW and 0.27 (30%) in RPBE. These are too few for a pass.", "A lower arrangement may exist. A fragment that is no step's reactant has seldom had such a start.", "Of 161 random states and tops on covered faces, a search twice as long from another seed found one lower by over 0.1 eV for 29 (18%), by 1.12 eV at most, and only a higher one for 25. It found one for 1 of the 2 that had none.", "In 14 random cases with no spin in the narrower cells, VASP's r²SCAN+rVV10 gave the saddles' heights over their two ends within 0.008 eV of this program's on average (1.0% of their mean size), and 0.04 eV at worst."], "search": "The learned potential PET-MAD relaxed 73 starts, and then 32 changes to the lowest. Another learned potential relaxed the lowest again. DFT relaxed 4 of the proposed structures.", "reaction": "NO(g) → NO*", "its_energy_eV": {"covered": {"rev-vdW-DF2": -2.82, "r²SCAN+rVV10": -2.89, "optB88-vdW": -2.76, "RPBE": -2.0, "range": "0.89 eV, 34% of their mean size (0.13 eV without RPBE)", "signs": "agree"}, "clean": {"rev-vdW-DF2": -2.68, "r²SCAN+rVV10": -2.76, "optB88-vdW": -2.6, "RPBE": -2.01}}, "rise_from_the_clean_face_eV": {"rev-vdW-DF2": -0.14, "r²SCAN+rVV10": -0.13, "optB88-vdW": -0.16, "RPBE": 0.01, "range": "0.17 eV, 155% of their mean size (0.03 eV without RPBE)", "signs": "too near zero to tell"}, "in_rev-vdW-DF2": {"bonded": "N to 3 Rh", "bonded_on_the_clean_face": "N to 3 Rh", "bonds_to_the_slab_Å": {"N1–Rh(s)": [2.02, 2.02, 2.02]}, "own_bonds_Å": {"N1–O2": 1.23}, "bader_charge_e": -0.61, "bader_charges_e": {"N1": -0.14, "O2": -0.47}, "work_function_eV": {"the_layer_alone": 3.77, "with_it": 3.93}, "wavenumbers_cm-1": "155 168 340 429 438 1392", "to_the_nearest_spectators_Å": ["O2–H(l) 2.64", "O2–H(l) 2.72", "O2–H(l) 3.21"], "structure_Å": "N1 0.00 0.00 1.10; O2 -0.01 -0.03 2.33; Rh(s) -1.35 -0.79 -0.18; Rh(s) 1.35 -0.77 -0.18; Rh(s) 0.03 1.58 -0.16; H(l) -2.63 0.25 2.34; H(l) 1.61 -2.21 2.42; H(l) -1.21 -3.00 2.28"}, "notes": ["Some of the clean face's values are from a cell of another width."], "run_times": ["a search for a fragment's layers with the learned potential PET-MAD (196 atoms): 5,414 s on 16 vCPUs (AMD EPYC).", "anneals by molecular dynamics, and relaxations with a learned potential, and not DFT (148 atoms): 151 s on one shared H100.", "relaxations with a learned potential, and not DFT, 2 runs (148 to 150 atoms): 2 s each on one shared H100.", "rev-vdW-DF2 relaxation of a slab in our DFT code, 9 runs (148 to 150 atoms): 200 to 831 s each on 16 vCPUs (AMD EPYC, Intel Xeon).", "rev-vdW-DF2 single point on a slab in our DFT code, with a search for lower electronic states, 4 runs (148 to 150 atoms): 108 to 1,848 s each on 16 vCPUs (AMD EPYC, Intel Xeon).", "a search for a fragment's poses with the learned potential PET-MAD (102 atoms): 219 s on 16 vCPUs (AMD EPYC).", "a search for a fragment's poses among spectators with the learned potential PET-MAD (150 atoms): 713 s on 16 vCPUs (Intel Xeon).", "r²SCAN+rVV10 single point on a slab in our DFT code, with a search for lower electronic states, 2 runs (148 to 150 atoms): 562 to 607 s each on 16 vCPUs (AMD EPYC, Intel Xeon).", "optB88-vdW single point on a slab in our DFT code, with a search for lower electronic states, 2 runs (148 to 150 atoms): 130 to 185 s each on 16 vCPUs (AMD EPYC).", "RPBE single point on a slab in our DFT code, with a search for lower electronic states, 2 runs (148 to 150 atoms): 91 to 149 s each on 16 vCPUs (AMD EPYC).", "rev-vdW-DF2 force constants of an adsorbate by finite differences in our DFT code (150 atoms): 433 s on 16 vCPUs (AMD EPYC)."]}